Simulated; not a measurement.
{"film": "amorphous InGaZnO₄", "defect": "an oxygen vacancy", "method": "Plane-wave PAW DFT in VASP 6.6.1, with the potentials In_d, Ga_d_GW, Zn, O and H, at 450 eV, in a periodic amorphous cell of about 72 metal atoms, made self-consistent at the one k-point (¼, ¼, ¼). Each run begins with a rough one in PBEsol, which in a charged cell gives a BRMIX warning, as it starts from neutral atoms. Every run is a single point at a structure that r²SCAN relaxed in our DFT code, in a cell that a learned potential had quenched. A defect's structure is a minimum from a search about one site. It needn't be the lowest there, nor its charge the stable one. The cell has one defect for about 100 O, and a uniform background cancels any charge. Its O are matched to the perfect film's by the least movement, which also names any vacant site, and a distance from the defect is from the nearest of that site and its H. r²SCAN and LAK are meta-GGAs, and HSE06 is a screened hybrid. A quadrupole coupling, as NMR sees it, is C_Q = eQV_zz/h, where V_zz is the largest principal value in size of the electric field gradient at the nucleus, with the atoms at rest and no spin. η is that tensor's asymmetry, from 0 to 1, and near 1 the sign of C_Q means little. Q is 2.85783 for ²H, −25.58 for ¹⁷O, 772 for ¹¹⁵In, 107 for ⁷¹Ga and 122 for ⁶⁷Zn, in mb (Pyykkö, Mol. Phys. 116, 1328, 2018), the last good to 8%. The cores are frozen, so their polarisation is left out. The atoms described are any H, any hydroxyl's O, the nearest metal to any H on metal and, where electrons are trapped, the nearby metal or pair of metals whose spheres gain most s electrons in r²SCAN. Beside an H, those must also match the metals that hold the electrons in our DFT code. If that leaves no O or no metal, the most changed one is added, which is that within 4 Å whose 1s level the defect moves most, up or down. In, Ga and Zn count as bonded to O within 2.65, 2.35 and 2.5 Å, and to H within 2.45, 2.2 and 2.25, and H to O within 1.3.", "film's_making": "The film is modelled by 8 cubic, periodic and stoichiometric cells of 168 atoms, with no surface and no hydrogen of their own. A learned potential cooled each from a melt, at 10 K/ps from 1,900 to 700 K, at no pressure. r²SCAN relaxed the cells to zero pressure, though a cube keeps a shear stress of about 1 GPa, and aged them: it put a vacancy (neutral, and +2) or a proton at each O, or a hydride beside each metal atom, relaxed, undid that and relaxed again, and kept any form that was over 0.04 eV lower with no O–O or metal–metal bond. A wider search can still find lower ones. A sputtered or ALD film isn't made so, and its structure may differ.", "known_errors": "Against PySCF's r²SCAN with all electrons in 11 small molecules, the gradients at In, Ga and Zn were on average 10 to 12% too small with the usual potentials, and 2 to 4% with semicore ones, which free the next s and p shells. With either they were about 4% too small at O, and 3% too large at H. In four cells of amorphous InGaZnO₄, semicore potentials raised In's by 10%, Ga's by 9% and Zn's by 4%. No value here is corrected for that. In five defects' cells with the usual potentials, a cutoff of 600 eV or four k-points moved an element's in r²SCAN by under 1% on average. No larger cell was tried, and no second code has repeated a film.", "lab_check": "Against seven measured couplings of Zn, Ga and O in crystalline oxides and hydroxides, r²SCAN's median miss was 20%, which misses our bar of 15%, LAK's 20% and HSE06's 18%. r²SCAN's were 20 to 26% too small at three Ga, 43% at the one Zn, and up to 17% too large at three O. With semicore potentials, which we tried afterwards, its median miss was 18%. We found none at In or H, or in a film.", "series": "Quadrupole couplings: oxygen vacancies in amorphous InGaZnO₄", "cell": {"name": "cell 2, site 134", "atoms_with_no_defect": "In24 Ga24 Zn24 O96", "side_Å": 12.93, "film's_density_g/cm³": 5.84}, "charge": "+2", "metals_about_the_vacant_site_in_the_perfect_film": "In3Zn", "atoms_within_4_Å_of_the_defect_or_described_below,_by_their_numbers_in_this_cell,_xyz_in_Å": "the vacant site: 0.00 0.00 0.00; O 106: 0.25 0.49 -1.54; In 0: -1.32 -1.24 -1.05; Zn 54: 1.77 -0.66 -1.22; In 16: 0.05 2.34 -0.54; O 88: 0.94 1.78 1.36; O 80: 0.62 -2.27 -0.74; O 151: -2.57 -0.24 0.32; In 9: 0.80 0.18 2.76; O 133: 1.75 -1.39 1.93; Ga 45: 0.71 -2.69 1.09; O 96: -1.94 2.04 -1.20; O 90: -1.09 -2.50 1.42; O 156: -1.25 0.31 2.89; O 161: 3.23 0.27 -0.47; Zn 70: -0.43 0.87 -3.37; O 81: -1.75 -0.67 -3.11; In 22: 3.03 1.84 0.93; In 14: -2.56 -1.21 2.37; Ga 46: -3.53 1.02 -0.64; O 144: 2.42 3.00 -0.96", "about_this_form": ["A wider search in r²SCAN has since found a lower form at this site and charge."], "nuclei": [{"nucleus": "¹⁷O of atom 144", "is": "the most changed O within 4 Å", "neighbours_(and_how_many_O_each_metal_has)": "Ga at 1.89 Å (4 O), Zn at 1.95 Å (4 O), In at 2.30 Å (6 O), In at 2.50 Å (5 O)", "from_the_defect_Å": 3.98, "in_the_perfect_film": "Ga at 1.83 Å (4 O), Zn at 1.87 Å (4 O), In at 2.18 Å (6 O)", "moved_from_there_Å": 0.48, "in_the_perfect_film_in_r²SCAN": {"C_Q_MHz": 3.85, "η": 0.87}, "C_Q_MHz": {"r²SCAN": 4.02, "LAK": 3.87, "HSE06": 4.12}, "η": {"r²SCAN": 0.51, "LAK": 0.5, "HSE06": 0.55}}, {"nucleus": "¹¹⁵In of atom 16", "is": "the most changed metal within 4 Å", "neighbours": "O at 2.09, 2.10, 2.12, 2.17 and 2.50 Å; nearest metal In at 3.18 Å", "from_the_defect_Å": 2.4, "in_the_perfect_film": "O at 2.10, 2.10, 2.13, 2.15 and 2.20 Å; nearest metal In at 3.24 Å", "moved_from_there_Å": 0.35, "in_the_perfect_film_in_r²SCAN": {"C_Q_MHz": 188, "η": 0.68}, "C_Q_MHz": {"r²SCAN": 391, "LAK": 385, "HSE06": 413}, "η": {"r²SCAN": 0.66, "LAK": 0.67, "HSE06": 0.68}}], "other_atoms_within_4_Å": {"columns": "the atom (and its neighbours), its distance from the defect in Å, C_Q in MHz in the perfect film in r²SCAN, the same here in r²SCAN, LAK and HSE06, and η here in r²SCAN", "rows": ["O 106 (In2Zn2, was InGaZn) 1.63 3.46 2.61 2.50 2.68 0.92", "In 0 (5 O, was 6 O) 2.10 -295 129 128 136 0.22", "Zn 54 (4 O) 2.25 33.0 24.0 24.4 24.5 0.53", "O 88 (In4) 2.43 -1.70 -2.42 -2.23 -2.59 0.60", "O 80 (InGaZn2) 2.47 -2.81 2.17 2.07 2.28 0.77", "O 151 (In2Ga) 2.60 5.28 6.20 5.78 6.50 0.13", "In 9 (5 O) 2.88 -307 -289 -285 -309 0.18", "O 133 (InGaZn) 2.95 5.10 4.65 4.30 4.87 0.78", "Ga 45 (4 O) 2.98 -15.2 -14.4 -14.3 -15.1 0.50", "O 96 (InGa2) 3.06 5.18 5.59 5.28 5.79 0.13", "O 90 (In2Ga, was In3Ga) 3.08 3.67 3.96 3.68 4.19 0.65", "O 156 (In3) 3.17 4.95 5.75 5.24 6.05 0.10", "O 161 (InGaZn) 3.28 4.81 5.17 4.82 5.35 0.24", "Zn 70 (4 O) 3.50 -17.5 12.0 12.4 12.4 0.77", "O 81 (In2GaZn) 3.63 2.31 1.88 1.78 1.96 0.66", "In 22 (6 O) 3.67 195 315 312 328 0.51", "In 14 (6 O) 3.70 196 180 177 188 0.47", "Ga 46 (5 O) 3.73 -21.8 -22.1 -22.3 -23.1 1.00"]}, "run_times": ["r²SCAN ground state, with core levels and field gradients, in VASP, 2 runs (167 to 168 atoms): 516 to 1,333 s each on 16 vCPUs (AMD EPYC).", "LAK ground state, with core levels and field gradients, in VASP (167 atoms): 954 s on 16 vCPUs (Intel Xeon).", "HSE06 ground state, with core levels and field gradients, in VASP (167 atoms): 4,344 s on 16 vCPUs (AMD EPYC)."]}